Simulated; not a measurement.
{"formula": "LaYS3", "space_group": "P2_1/m", "property": "phonon spectrum", "method": {"name": "harmonic phonons by finite displacements in r²SCAN", "program": "The DFT code for the forces and phonopy 4.13 for the interpolation, with our own scripts for the force constants and sums", "known_error": "In our tests of r²SCAN on insulators without moments, the highest optical frequency at Γ, without any longitudinal shift, was typically 1.3% from the measured one (91 crystals) and the entropy at 298 K 1.2% (62), with nine in ten within about 6 and 4%, but one soft polar mode was 30% too low."}, "notes": ["The force constants are from frozen waves at 8 distinct wavevectors, on a superlattice that is at least 8 Å across.", "The LO–TO splitting is from Born charges and ε∞ found by perturbation theory with r²SCAN.", "The optical frequencies at Γ are without the shift of the longitudinal modes.", "On a superlattice under 10 Å across the displacements may be off by 5% or more, since it has few of the long waves on which they rest.", "The sums over the modes are given whether or not the crystal survives to each temperature, and leave out anharmonicity and thermal expansion.", "An instability between the calculated wavevectors could be missed, as could a weak one to a uniform strain.", "The Debye temperature is that of a Debye spectrum with the same mean frequency, and can lie far from the usual one, which rests on the sound waves.", "The dispersion's lines are in the reciprocal axes of the conventional cell, and run from Γ up to the wave that doubles the primitive cell. A point with * is interpolated, which is least sure for the lowest branches, and can make a real mode imaginary. At ζ = 0 the longitudinal modes have their shift for that direction. On a superlattice under 10 Å across, a low mode with * can be off by half or more, as one was in our test of HfVGe. Only the lowest and the highest modes are listed, and … stands for the rest.", "Wavevectors q are in the reciprocal axes of the conventional cell.", "The remaining notes are on the crystal's structure and ground state.", "The gap in r²SCAN is typically 20 to 30% too narrow, by our tests."], "structure": {"cell": {"a": 11.136, "b": 4.028, "c": 21.773, "beta": 101.27}, "sites": [["La", "2e", 0.0912, 0.25, 0.364], ["La", "2e", 0.1998, 0.25, 0.0369], ["La", "2e", 0.309, 0.25, 0.2332], ["La", "2e", 0.698, 0.25, 0.2668], ["Y", "2e", 0.03, 0.25, 0.8502], ["Y", "2e", 0.1799, 0.25, 0.5462], ["Y", "2e", 0.4469, 0.25, 0.9165], ["Y", "2e", 0.523, 0.25, 0.5876], ["S", "2e", 0.0372, 0.25, 0.2297], ["S", "2e", 0.1249, 0.25, 0.663], ["S", "2e", 0.255, 0.25, 0.8233], ["S", "2e", 0.3636, 0.25, 0.4644], ["S", "2e", 0.453, 0.25, 0.134], ["S", "2e", 0.4935, 0.25, 0.7202], ["S", "2e", 0.6438, 0.25, 0.0137], ["S", "2e", 0.6575, 0.25, 0.4016], ["S", "2e", 0.7484, 0.25, 0.6732], ["S", "2e", 0.795, 0.25, 0.8649], ["S", "2e", 0.914, 0.25, 0.5363], ["S", "2e", 0.9423, 0.25, 0.0565]], "relaxed_in": "r²SCAN", "starting_structure": "a calculated one from the Materials Project"}, "values": {"has_imaginary_modes": false, "highest_frequency_cm-1": 349, "optical_frequencies_at_gamma_cm-1": [37, 38, 45, 46, 58, 60, 63, 65, 68, 70, 74, 76, 76, 76, 78, 79, 82, 82, 83, 85, 85, 89, 89, 90, 96, 96, 97, 99, 101, 103, 112, 120, 125, 126, 130, 132, 140, 141, 144, 144, 145, 151, 151, 152, 155, 157, 157, 161, 162, 169, 169, 171, 174, 176, 177, 179, 180, 180, 181, 187, 189, 190, 192, 193, 195, 195, 198, 205, 205, 207, 210, 212, 212, 213, 214, 218, 218, 223, 225, 225, 225, 228, 229, 233, 233, 236, 238, 239, 242, 250, 250, 250, 253, 255, 256, 256, 269, 269, 272, 272, 276, 276, 288, 289, 292, 297, 299, 300, 302, 308, 313, 316, 323, 331, 336, 337, 346], "highest_longitudinal_frequency_at_gamma_cm-1": 349, "frequencies_at_zone_boundary_cm-1": {"q = (0, 0, 1/2)": [19, 21, 24, 24, 40, 40, 48, 56, 60, 61, 63, 64, 68, 69, 72, 75, 79, 81, 83, 83, 84, 84, 85, 87, 88, 89, 90, 95, 96, 99, 102, 103, 106, 114, 115, 125, 128, 131, 135, 135, 140, 141, 145, 146, 151, 152, 155, 156, 157, 157, 163, 165, 169, 169, 169, 174, 177, 177, 179, 180, 181, 181, 188, 188, 191, 193, 193, 195, 195, 205, 207, 209, 209, 210, 212, 213, 213, 214, 218, 219, 220, 225, 225, 230, 230, 232, 233, 234, 238, 238, 242, 249, 250, 250, 250, 254, 255, 255, 269, 269, 270, 270, 276, 277, 287, 288, 292, 297, 298, 300, 300, 306, 306, 316, 319, 328, 331, 337, 346, 347], "q = (1/2, 0, 0)": [35, 37, 39, 42, 49, 51, 55, 56, 58, 58, 60, 61, 63, 76, 76, 78, 79, 81, 82, 83, 84, 85, 85, 85, 89, 90, 94, 95, 97, 98, 100, 100, 103, 104, 104, 114, 125, 128, 132, 138, 139, 143, 144, 145, 150, 150, 151, 152, 161, 162, 166, 169, 169, 170, 171, 175, 176, 176, 179, 180, 181, 183, 185, 189, 190, 193, 194, 197, 198, 203, 205, 207, 209, 210, 212, 214, 218, 219, 220, 223, 223, 225, 225, 227, 231, 234, 236, 236, 236, 241, 243, 245, 248, 249, 250, 250, 255, 255, 264, 269, 269, 269, 272, 280, 281, 286, 293, 296, 300, 302, 304, 307, 313, 315, 323, 328, 331, 334, 340, 345], "q = (1/2, 0, 1/2)": [38, 39, 40, 41, 42, 47, 51, 55, 59, 63, 65, 65, 66, 71, 75, 76, 79, 81, 81, 83, 85, 85, 85, 88, 90, 90, 90, 92, 93, 95, 100, 103, 104, 108, 109, 121, 122, 124, 128, 130, 138, 145, 146, 148, 150, 150, 153, 155, 157, 162, 166, 169, 170, 170, 172, 175, 175, 176, 179, 180, 180, 184, 187, 189, 190, 190, 194, 197, 199, 201, 205, 207, 210, 212, 213, 213, 214, 218, 222, 223, 224, 225, 225, 228, 229, 233, 234, 236, 237, 241, 243, 245, 246, 250, 251, 253, 254, 255, 265, 267, 269, 269, 271, 280, 281, 291, 292, 295, 299, 301, 305, 307, 311, 318, 320, 326, 333, 334, 341, 345], "q = (0, 1/2, 0)": [60, 60, 69, 69, 73, 73, 80, 80, 90, 90, 92, 92, 94, 94, 95, 95, 96, 96, 102, 102, 104, 104, 105, 105, 111, 111, 116, 116, 117, 117, 125, 125, 127, 127, 131, 131, 138, 138, 154, 154, 156, 156, 161, 161, 165, 165, 166, 166, 174, 174, 175, 175, 179, 179, 181, 181, 182, 182, 187, 187, 188, 188, 190, 190, 195, 195, 199, 199, 200, 200, 203, 203, 208, 208, 211, 211, 223, 223, 226, 226, 226, 226, 231, 231, 236, 236, 237, 237, 241, 241, 244, 244, 250, 250, 252, 252, 256, 256, 257, 257, 271, 271, 273, 273, 278, 278, 281, 281, 289, 289, 292, 292, 297, 297, 302, 302, 309, 309, 317, 317], "q = (0, 1/2, 1/2)": [60, 60, 69, 69, 73, 73, 79, 79, 90, 90, 92, 92, 94, 94, 95, 95, 97, 97, 103, 103, 103, 103, 105, 105, 111, 111, 116, 116, 118, 118, 125, 125, 126, 126, 132, 132, 138, 138, 155, 155, 156, 156, 159, 159, 165, 165, 168, 168, 174, 174, 175, 175, 178, 178, 182, 182, 182, 182, 186, 186, 188, 188, 190, 190, 196, 196, 200, 200, 200, 200, 202, 202, 208, 208, 210, 210, 223, 223, 224, 224, 228, 228, 234, 234, 235, 235, 236, 236, 238, 238, 247, 247, 250, 250, 252, 252, 254, 254, 258, 258, 271, 271, 272, 272, 278, 278, 281, 281, 289, 289, 292, 292, 297, 297, 302, 302, 309, 309, 317, 317], "q = (1/2, 1/2, 0)": [60, 60, 69, 69, 71, 71, 79, 79, 87, 87, 92, 92, 94, 94, 96, 96, 98, 98, 99, 99, 102, 102, 105, 105, 111, 111, 118, 118, 123, 123, 126, 126, 128, 128, 132, 132, 142, 142, 151, 151, 156, 156, 163, 163, 168, 168, 169, 169, 171, 171, 173, 173, 176, 176, 178, 178, 179, 179, 187, 187, 188, 188, 190, 190, 194, 194, 197, 197, 200, 200, 202, 202, 209, 209, 212, 212, 222, 222, 226, 226, 228, 228, 232, 232, 234, 234, 234, 234, 240, 240, 248, 248, 253, 253, 254, 254, 260, 260, 264, 264, 267, 267, 268, 268, 274, 274, 279, 279, 282, 282, 292, 292, 302, 302, 306, 306, 308, 308, 316, 316], "q = (1/2, 1/2, 1/2)": [60, 60, 69, 69, 71, 71, 79, 79, 87, 87, 92, 92, 94, 94, 96, 96, 98, 98, 99, 99, 102, 102, 106, 106, 111, 111, 117, 117, 122, 122, 127, 127, 128, 128, 132, 132, 142, 142, 151, 151, 156, 156, 163, 163, 168, 168, 169, 169, 170, 170, 174, 174, 176, 176, 177, 177, 179, 179, 186, 186, 189, 189, 191, 191, 194, 194, 197, 197, 200, 200, 201, 201, 209, 209, 211, 211, 222, 222, 225, 225, 229, 229, 232, 232, 233, 233, 236, 236, 241, 241, 246, 246, 252, 252, 255, 255, 260, 260, 264, 264, 267, 267, 268, 268, 274, 274, 279, 279, 282, 282, 292, 292, 302, 302, 306, 306, 308, 308, 316, 316]}, "dispersion_cm-1": {"(ζ, 0, 0)": {"ζ = 0": [0, 0, 0, 38, 38, 45, 46, 60, 63, 63, 65, 68, 70, 74, 76, 76, 77, 78, 79, "…", 329, 335, 337, 338, 346], "ζ = 1/4*": [20, 21, 37, 41, 47, 48, 50, 56, 57, 60, 62, 63, 67, 72, 76, "…", 329, 333, 335, 340, 345], "ζ = 1/2": [35, 37, 39, 42, 49, 51, 55, 57, 58, 58, 60, 61, 63, 75, 76, "…", 328, 331, 334, 340, 345]}, "(0, ζ, 0)": {"ζ = 0": [0, 0, 0, 37, 38, 45, 46, 58, 60, 63, 65, 68, 70, 74, 76, 76, 77, 78, "…", 326, 331, 336, 337, 346], "ζ = 1/4*": [47, 52, 55, 59, 64, 70, 75, 76, 77, 78, 81, 83, 84, 86, 87, "…", 309, 317, 318, 321, 322], "ζ = 1/2": [60, 60, 69, 69, 73, 73, 80, 80, 90, 90, 92, 92, 94, 94, 95, 95, 96, 96, 102, 102, 104, 104, 105, 105, 111, 111, 116, 116, 117, 117, "…", 292, 292, 297, 297, 302, 302, 309, 309, 317, 317]}, "(0, 0, ζ)": {"ζ = 0": [0, 0, 0, 38, 38, 45, 46, 60, 60, 63, 65, 68, 70, 74, 76, 76, 77, "…", 328, 332, 337, 346, 347], "ζ = 1/4*": [10, 12, 20, 29, 35, 44, 54, 56, 60, 62, 63, 65, 69, 69, 73, 76, "…", 328, 331, 337, 346, 347], "ζ = 1/2": [19, 21, 24, 24, 40, 40, 48, 56, 60, 61, 63, 64, 68, 69, 72, 75, "…", 328, 331, 337, 346, 347]}}, "density_of_states": {"bin_width_cm-1": 20, "percent_of_modes": [0, 1, 3, 6, 9, 7, 7, 7, 9, 9, 7, 9, 8, 6, 6, 5, 2, 0]}, "mean_frequency_cm-1": 183, "mean_frequency_by_element_cm-1": {"La": 110, "Y": 146, "S": 220}, "debye_temperature_of_the_mean_frequency_K": 352, "widest_gap_cm-1": 0, "zero_point_energy_meV_per_atom": 34.1, "vibrational_free_energy_meV_per_atom": {"50 K": 34, "100 K": 30, "200 K": 13, "298 K": -15, "600 K": -142, "1000 K": -371}, "vibrational_entropy_J_per_K_mol_atoms": {"50 K": 2.9, "100 K": 9.9, "200 K": 22.6, "298 K": 31.5, "600 K": 48.3, "1000 K": 60.9}, "isochoric_heat_capacity_J_per_K_mol_atoms": {"50 K": 6.1, "100 K": 14.6, "200 K": 21.3, "298 K": 23.2, "600 K": 24.5, "1000 K": 24.8}, "isochoric_specific_heat_at_298_K_J_per_g_K": 0.357, "mean_on_site_force_constant_N_per_m": {"La": 116, "Y": 132, "S": 99}, "rms_displacement_along_one_axis_at_298_K_Å": {"La": 0.086, "Y": 0.085, "S": 0.092}, "rms_displacement_along_one_axis_at_0_K_Å": {"La": 0.036, "Y": 0.04, "S": 0.052}, "rms_displacement_by_axis_at_298_K_Å": {"La": {"a": 0.095, "b": 0.075, "c": 0.086}, "Y": {"a": 0.087, "b": 0.08, "c": 0.089}, "S": {"a": 0.093, "b": 0.089, "c": 0.092}}}, "ground_state": {"method": "r²SCAN", "program": "dft", "energy_above_hull_meV_per_atom": 0, "magnetic_order": "none"}, "notes_on_the_results": {"notes": ["The zone's boundary is listed only where a wave doubles the cell. The softest mode there has 46% of its kinetic energy on La, 29% on S and 25% on Y, and moves the atoms mostly along a.", "The spectrum has no gap wider than 6 cm⁻¹."]}, "run_times": {"this_property": ["r²SCAN single point, 326 runs: from 24 s (40 atoms, 48 k-points) to 5.0 min (80 atoms, 24 k-points) on 16 vCPUs, summing to 12 h.", "r²SCAN DFPT permittivity and Born charges with their ground state (40 atoms, 24 k-points, further k-points of its own for the field's response): 7.1 min on 16 vCPUs (Intel Xeon).", "phonopy, phonon spectrum and thermal properties from given force constants (40 atoms): 10 s on 4 vCPUs (AMD EPYC).", "phonopy, phonon density of states from given force constants (40 atoms): 4 s on 4 vCPUs (AMD EPYC).", "phonopy, phonon dispersion from given force constants (40 atoms): 2 s on 4 vCPUs (AMD EPYC).", "Together these used 190 vCPU-hours."]}}